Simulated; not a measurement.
{"formula": "Ge19P4Br4", "space_group": "P-43n", "property": "Bader charges", "method": {"name": "r²SCAN, with Bader's analysis of the density", "program": "our DFT code", "known_error": "In our tests on over 100 crystals, our DFT code's and VASP's mean charges of an element differed by 0.01 e in the median, and by about 0.3 e at most, in perchlorates, where our DFT code's match a calculation with all the electrons."}, "notes": ["Sites are numbered by element in the order of the structure's list, and are given only where an element's atoms differ by 0.05 e or more.", "A Bader charge is not an oxidation state: in a salt it's usually smaller, and in an alloy it also counts how the atoms share the space.", "Our own script averages the atoms' charges, and gives any maximum of the density on a bond between two like atoms of a non-metal or metalloid to those atoms.", "The remaining notes are on the crystal's structure and ground state.", "The gap in r²SCAN is typically 20 to 30% too narrow, by our tests."], "values": {"mean_charges_e": {"Ge": 0.26, "P": -0.59, "Br": -0.66}, "charges_of_unlike_sites_e": {"Ge1": 0.14, "Ge2": 0.21, "Ge3": 0.31, "Br1": -0.62, "Br2": -0.68}, "mean_basin_volumes_Å3": {"Ge": 19.0, "P": 21.7, "Br": 31.2}}, "structure": {"cell": {"a": 10.456}, "sites": [["Ge", "6c", 0.25, 0.5, 0], ["Ge", "8e", 0.1851, 0.1851, 0.1851], ["Ge", "24i", 0.0015, 0.1185, 0.6929], ["P", "8e", 0.3158, 0.3158, 0.3158], ["Br", "2a", 0, 0, 0], ["Br", "6d", 0.25, 0, 0.5]], "relaxed_in": "r²SCAN", "starting_structure": "a calculated one from the Materials Project"}, "ground_state": {"method": "r²SCAN", "program": "our DFT code", "energy_above_hull_meV_per_atom": 0, "magnetic_order": "none"}, "run_times": {"this_property": ["Our DFT code, r²SCAN single point with Bader charges (54 atoms, 32 k-points): 50 s on 16 vCPUs (Intel Xeon)."]}}